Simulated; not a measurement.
{"material": "HfO2 with Y on 12.5% of the cation sites and compensating vacancies on 3.12% of the O sites, as a (001) film at -2% biaxial strain", "series": ["HfO2 with 2n Y on cation sites and n anion vacancies, in a cell of 32 formula units, as a (001) film at -2% strain: the number n changes", "Fluorite oxides with 4 Y on cation sites and 2 anion vacancies, in a cell of 32 formula units, as a (001) film at -2% strain: the host changes", "HfO2 with 4 X on cation sites and 2 anion vacancies, in a cell of 32 formula units, as a (001) film at -2% strain: the element X changes", "HfO2 with 4 Y on cation sites and 2 anion vacancies, in a cell of 32 formula units, as a (001) film: the strain changes"], "method": "Plane-wave PAW DFT in our DFT code, with static nuclei, in a neutral periodic cell of 32 formula units, Hf28Y4O62. Structures were searched with the learned potential PET-MAD, which also proposed the steps, and relaxed on r²SCAN+rVV10's forces at the k-point (¼, ¼, ¼). Values in r²SCAN, PBEsol and LDA are each relaxed again in that functional, on its own lattice, and HSE06's are single points on the r²SCAN+rVV10 structures. Energies, gaps and charges are taken on four k-points that include Γ, after a search for lower electronic states, which also tries spin in the main method, and in the others if the gap is narrow. A gap is between the last filled and the first empty level there, a defect's included. The smooth cutoff is centred at 570 eV, or 510 eV in HSE06. The film is a bulk cell with no surfaces, whose plane is held at this strain from the same composition's stress-free polar phase (positive is tensile). It can stretch and shear out of that plane. The polar phase's long axis is a, its polar and spacer layers alternate along b, and its polar axis is c. Space groups are those of the pure oxides. Each phase was tested for a plateau by relaxing its atoms further, towards 0.001 eV/Å, and then its cell if they moved, and any fall of over 0.5 meV per formula unit was kept. The cations are in one fixed quasi-random arrangement. Coordinations are Hoppe's effective ones, with their weighted bond lengths. PET-MAD tried each compensating vacancy or guest anion on each site in turn, separately in each stress-free phase. With several such vacancies that reaches only a few of their arrangements, so a phase's lowest one may lie several to tens of meV per formula unit under the one that is given. The search for the tetragonal phase leans against forms in which Hf and Zr lose their eighth bond, and of two searches for a sevenfold phase, one that keeps it whole is preferred to one that half collapses. Each rival phase is clamped to the same plane, in the lowest of the orientations that fit it best. The polar phase has the film's named orientation, and is listed again in its own lowest one, which is the fair match for its rivals. Lattices are in the first one's axes. The orientations that are tried follow the pure phase's shape and symmetry, so with dopants or vacancies an untried one can lie lower. The other methods keep the main one's orientations, which needn't be their lowest, as the functionals differ in how far they favour a denser one. A phase that wasn't found may last in an orientation that fits less well. Two cells' levels are lined up by the mean electrostatic potential at their O atoms. There is no vibrational, surface or interface energy.", "known_errors": ["The checks against measurements give mean differences, for r²SCAN+rVV10 unless another method is named. Our marks were set beforehand. A value's is in brackets, and changes between compositions or stresses have to be within 50% of their size, with 80% going the right way.", "The polar phase's lattice constants, against measured ones of HfO2 with Ce, Y or Zr and of ZrO2: 0.6% off on 16 values (mark 1%). This met our marks.", "The HSE06 gap, against a film of Hf0.5Zr0.5O2: 6% too high on 1 value (mark 10%). This met our marks.", "The tetragonal phase's energy over the monoclinic's at 0 K, against the heats of that change in hot HfO2 and ZrO2: 28% too high on 2 values (mark 30%); the change is 98% off. This missed our marks.", "Whether the dopants with which one lab found a high remanent polarisation (Y, La, Sr, Ba, Nd, Sm and Er) favour polar over monoclinic HfO2, at 6.25%, more than those with a low one (Al, Ga, In, Mg, Co and Ni): 42 of 42 pairs go the right way. This met our marks. The order within either group wasn't tested.", "Which way HfO2's phases move with more Y, Sr, Ba, Mg or Ce, against experiment: 5 of 6 go the right way. This met our marks. The wrong one is Mg's.", "Other dopants weren't checked, nor the effects of vacancies or strain.", "VASP's r²SCAN+rVV10 differs by 6% on 23 energies (of 36 meV per formula unit on average).", "In undoped crystals, on 33 energies (of 47 meV per formula unit on average), the differences from the RPA are 6% for r²SCAN+rVV10, 33% for r²SCAN, 13% for PBEsol, 35% for LDA and 50% for HSE06.", "A doped cell's stress-free phases are searched twice, the second time harder. So a lower form may remain.", "Another quasi-random arrangement of the dopants changed 84 energies between phases by 24% on average, and 28 meV per formula unit at most."], "doubts": ["Some of these results are doubtful; see the notes after them."], "lowest_of_these": {"r²SCAN+rVV10": "antipolar", "r²SCAN": "antipolar", "PBEsol": "antipolar", "LDA": "antipolar", "HSE06": "antipolar"}, "phases": {"polar orthorhombic (Pca2₁)": {"search": "PET-MAD relaxed 17 starts, of which 17 kept this phase, and r²SCAN+rVV10 refined 1.", "r²SCAN+rVV10": {"a_b_c_A": [5.139, 4.956, 5.178], "angles_deg": [89.4, 89.9, 90.0], "volume_per_cation_site_A3": 32.97, "by_element": {"Y": {"coordination": 6.8, "bond_A": 2.268, "bader_charge_e": 2.24}, "Hf": {"coordination": 6.6, "bond_A": 2.11, "bader_charge_e": 2.72}, "O": {"coordination": 3.4, "bond_A": 2.123, "bader_charge_e": -1.37}}, "mean_anion_shifts_from_fluorite_A": {"tetragonal_along_a": 0.292, "polar_along_c": 0.243, "antipolar_along_c": 0.241}, "mean_stress_in_the_plane_GPa": -9.4, "rms_shift_from_the_pure_phase_A": 0.2}, "r²SCAN": {"a_b_c_A": [5.156, 4.967, 5.19], "angles_deg": [89.4, 89.9, 90.0]}, "PBEsol": {"a_b_c_A": [5.134, 4.954, 5.175], "angles_deg": [89.4, 89.9, 90.0]}, "LDA": {"a_b_c_A": [5.084, 4.916, 5.135], "angles_deg": [89.4, 89.8, 90.0]}, "gap_eV": {"r²SCAN+rVV10": 4.36, "r²SCAN": 4.42, "PBEsol": 3.91, "LDA": 3.89, "HSE06": 5.52}, "lowest_sites_found": [{"what": "anion vacancy", "bonded_sites": ["Hf", "Hf", "Y"], "nearest_dopant_A": 2.0, "nearest_vacancy_A": 5.7}, {"what": "anion vacancy", "bonded_sites": ["Hf", "Hf", "Hf"], "nearest_dopant_A": 3.5, "nearest_vacancy_A": 5.7}]}, "monoclinic (P2₁/c)": {"search": "PET-MAD relaxed 20 starts, of which 19 kept this phase, and r²SCAN+rVV10 refined 4.", "r²SCAN+rVV10": {"a_b_c_A": [5.139, 4.956, 5.378], "angles_deg": [97.7, 90.3, 90.0], "volume_per_cation_site_A3": 33.93, "by_element": {"Y": {"coordination": 6.6, "bond_A": 2.257, "bader_charge_e": 2.23}, "Hf": {"coordination": 6.4, "bond_A": 2.101, "bader_charge_e": 2.71}, "O": {"coordination": 3.3, "bond_A": 2.113, "bader_charge_e": -1.37}}, "mean_stress_in_the_plane_GPa": -9.6}, "r²SCAN": {"a_b_c_A": [5.156, 4.967, 5.4], "angles_deg": [97.8, 90.3, 90.0]}, "PBEsol": {"a_b_c_A": [5.134, 4.954, 5.383], "angles_deg": [98.0, 90.3, 90.0]}, "LDA": {"a_b_c_A": [5.084, 4.916, 5.336], "angles_deg": [98.0, 90.3, 90.0]}, "gap_eV": {"r²SCAN+rVV10": 4.24, "r²SCAN": 4.29, "PBEsol": 3.74, "LDA": 3.7, "HSE06": 5.36}, "last_filled_and_first_empty_levels'_shifts_from_the_polar_phase_eV": {"HSE06": [-0.12, -0.28]}, "lowest_sites_found": [{"what": "anion vacancy", "bonded_sites": ["Hf", "Hf", "Y"], "nearest_dopant_A": 2.0, "nearest_vacancy_A": 5.4}, {"what": "anion vacancy", "bonded_sites": ["Hf", "Hf", "Hf"], "nearest_dopant_A": 3.4, "nearest_vacancy_A": 5.4}]}, "antipolar orthorhombic (Pbca)": {"search": "PET-MAD relaxed 17 starts, of which 17 kept this phase, and r²SCAN+rVV10 refined 1.", "r²SCAN+rVV10": {"a_b_c_A": [5.139, 4.956, 5.269], "angles_deg": [90.7, 90.5, 90.0], "volume_per_cation_site_A3": 33.55, "by_element": {"Y": {"coordination": 6.7, "bond_A": 2.278, "bader_charge_e": 2.25}, "Hf": {"coordination": 6.6, "bond_A": 2.122, "bader_charge_e": 2.72}, "O": {"coordination": 3.4, "bond_A": 2.133, "bader_charge_e": -1.37}}, "mean_stress_in_the_plane_GPa": -1.9}, "r²SCAN": {"a_b_c_A": [5.156, 4.967, 5.28], "angles_deg": [90.7, 90.5, 90.0]}, "PBEsol": {"a_b_c_A": [5.134, 4.954, 5.266], "angles_deg": [90.7, 90.5, 90.0]}, "LDA": {"a_b_c_A": [5.084, 4.916, 5.223], "angles_deg": [90.7, 90.5, 90.0]}, "gap_eV": {"r²SCAN+rVV10": 4.38, "r²SCAN": 4.47, "PBEsol": 3.91, "LDA": 3.86, "HSE06": 5.51}, "last_filled_and_first_empty_levels'_shifts_from_the_polar_phase_eV": {"HSE06": [-0.16, -0.17]}, "lowest_sites_found": [{"what": "anion vacancy", "bonded_sites": ["Hf", "Hf", "Y"], "nearest_dopant_A": 2.0, "nearest_vacancy_A": 5.2}, {"what": "anion vacancy", "bonded_sites": ["Hf", "Hf", "Hf"], "nearest_dopant_A": 3.5, "nearest_vacancy_A": 5.2}]}, "tetragonal (P4₂/nmc)": {"search": "PET-MAD relaxed 27 starts, of which 27 kept this phase, and r²SCAN+rVV10 refined 4.", "r²SCAN+rVV10": {"a_b_c_A": [5.139, 4.956, 5.17], "angles_deg": [89.4, 90.9, 90.0], "volume_per_cation_site_A3": 32.91, "by_element": {"Y": {"coordination": 7.6, "bond_A": 2.314, "bader_charge_e": 2.26}, "Hf": {"coordination": 6.7, "bond_A": 2.126, "bader_charge_e": 2.73}, "O": {"coordination": 3.5, "bond_A": 2.144, "bader_charge_e": -1.38}}, "mean_stress_in_the_plane_GPa": -5.7, "rms_shift_from_the_pure_phase_A": 0.26, "share_of_Hf_and_Zr_with_eight_bonds_of_those_that_vacancies_allow": 0.57}, "r²SCAN": {"a_b_c_A": [5.156, 4.967, 5.188], "angles_deg": [89.4, 90.9, 90.0]}, "PBEsol": {"a_b_c_A": [5.134, 4.954, 5.163], "angles_deg": [89.4, 90.9, 90.0]}, "LDA": {"a_b_c_A": [5.084, 4.916, 5.111], "angles_deg": [89.4, 90.7, 90.0]}, "gap_eV": {"r²SCAN+rVV10": 4.82, "r²SCAN": 4.85, "PBEsol": 4.28, "LDA": 4.26, "HSE06": 5.98}, "last_filled_and_first_empty_levels'_shifts_from_the_polar_phase_eV": {"HSE06": [0.02, 0.48]}, "lowest_sites_found": [{"what": "anion vacancy", "bonded_sites": ["Hf", "Hf", "Hf", "Hf"], "nearest_dopant_A": 4.1, "nearest_vacancy_A": 6.3}, {"what": "anion vacancy", "bonded_sites": ["Hf", "Hf", "Hf", "Hf"], "nearest_dopant_A": 4.2, "nearest_vacancy_A": 6.3}]}, "best-oriented polar": {"search": "PET-MAD relaxed 18 starts, of which 18 kept this phase, and r²SCAN+rVV10 refined 1.", "r²SCAN+rVV10": {"a_b_c_A": [5.139, 4.956, 5.282], "angles_deg": [90.0, 90.3, 90.0], "volume_per_cation_site_A3": 33.63, "by_element": {"Y": {"coordination": 6.8, "bond_A": 2.282, "bader_charge_e": 2.25}, "Hf": {"coordination": 6.5, "bond_A": 2.119, "bader_charge_e": 2.72}, "O": {"coordination": 3.4, "bond_A": 2.131, "bader_charge_e": -1.37}}, "mean_stress_in_the_plane_GPa": -2.6}, "r²SCAN": {"a_b_c_A": [5.156, 4.967, 5.296], "angles_deg": [89.9, 90.4, 90.0]}, "PBEsol": {"a_b_c_A": [5.134, 4.954, 5.277], "angles_deg": [90.0, 90.3, 90.0]}, "LDA": {"a_b_c_A": [5.084, 4.916, 5.229], "angles_deg": [90.0, 90.2, 90.0]}, "gap_eV": {"r²SCAN+rVV10": 4.29, "r²SCAN": 4.34, "PBEsol": 3.83, "LDA": 3.82, "HSE06": 5.42}, "last_filled_and_first_empty_levels'_shifts_from_the_polar_phase_eV": {"HSE06": [-0.11, -0.21]}}, "non-polar orthorhombic (Pbcn)": {"not_found": "It wasn't found without stress, so it wasn't tried as a film."}}, "r²SCAN+rVV10_structure_of_the_polar_phase": {"cell_A": [[10.278, 0.0, 0.0], [0.0, 9.911, 0.0], [0.02, 0.108, 10.356]], "fractional_positions": {"Y": "0.0169 0.0036 0.9996; 0.2378 0.5170 0.2709; 0.4994 0.5125 0.5020; 0.4848 0.7454 0.7529", "Hf": "0.0171 0.0110 0.4919; 0.9840 0.2425 0.2442; 0.9815 0.2409 0.7492; 0.0207 0.5072 0.0029; 0.0065 0.5059 0.5063; 0.9818 0.7404 0.2482; 0.9800 0.7390 0.7493; 0.2361 0.0132 0.2486; 0.2373 0.0101 0.7371; 0.2620 0.2293 0.9815; 0.2657 0.2444 0.4983; 0.2318 0.5092 0.7515; 0.2659 0.7382 0.0002; 0.2399 0.7479 0.5151; 0.5204 0.0088 0.0026; 0.5183 0.0164 0.5224; 0.5042 0.2337 0.2581; 0.4891 0.2466 0.7567; 0.5178 0.5077 0.9931; 0.4889 0.7378 0.2316; 0.7390 0.0039 0.2512; 0.7410 0.0096 0.7534; 0.7692 0.2417 0.0006; 0.7698 0.2434 0.4965; 0.7290 0.5081 0.2481; 0.7333 0.5114 0.7473; 0.7698 0.7350 0.9938; 0.7608 0.7380 0.4952", "O": "0.1406 0.1514 0.1215; 0.1226 0.1556 0.3708; 0.1313 0.1450 0.6173; 0.1280 0.1461 0.8591; 0.0813 0.4037 0.1768; 0.1784 0.4195 0.4594; 0.0630 0.4110 0.6898; 0.1878 0.4071 0.9341; 0.1270 0.6559 0.1255; 0.1037 0.6488 0.3847; 0.1201 0.6413 0.6318; 0.1175 0.6414 0.8768; 0.0698 0.9126 0.1917; 0.1837 0.9156 0.4187; 0.0843 0.8952 0.6563; 0.1917 0.8953 0.8985; 0.3845 0.1379 0.1286; 0.3780 0.0934 0.3818; 0.3851 0.1280 0.6277; 0.3724 0.0937 0.8725; 0.3922 0.3585 0.3687; 0.3233 0.3509 0.6694; 0.4296 0.3366 0.9303; 0.3849 0.5990 0.1258; 0.3672 0.6732 0.3822; 0.3586 0.6173 0.6299; 0.3657 0.5999 0.8809; 0.3212 0.8507 0.1735; 0.3486 0.8809 0.6193; 0.4386 0.8358 0.9504; 0.6406 0.1409 0.1283; 0.6238 0.1389 0.3819; 0.6343 0.1541 0.6249; 0.6201 0.1472 0.8785; 0.5612 0.4028 0.1666; 0.6681 0.3942 0.4122; 0.5673 0.4143 0.6896; 0.6841 0.4065 0.9259; 0.6315 0.6422 0.1185; 0.6156 0.6470 0.3625; 0.6328 0.6467 0.6195; 0.6274 0.6423 0.8756; 0.5654 0.9165 0.1839; 0.6526 0.8965 0.4295; 0.5740 0.9288 0.6904; 0.6851 0.9114 0.9333; 0.8811 0.1069 0.1309; 0.8686 0.1041 0.3757; 0.8859 0.1023 0.6237; 0.8664 0.1122 0.8725; 0.8194 0.3441 0.1763; 0.9324 0.3410 0.4221; 0.8190 0.3439 0.6688; 0.9390 0.3363 0.9319; 0.8815 0.6021 0.1239; 0.8606 0.6010 0.3746; 0.8768 0.6074 0.6246; 0.8723 0.5953 0.8729; 0.8162 0.8386 0.1722; 0.9210 0.8470 0.4217; 0.8192 0.8433 0.6729; 0.9270 0.8335 0.9147"}}, "notes_on_the_results": {"doubts": ["The cell that is listed as tetragonal is so only on average. It has distorted with the cell's own period, and only 57% of the Hf and Zr that could have eight bonds keep them. An undistorted tetragonal phase would lie higher."]}, "run_times": ["one phase's search with PET-MAD, and its r²SCAN+rVV10 relaxations in our DFT code, 5 runs (94 atoms): 1,066 to 3,399 s each on 4 vCPUs (AMD EPYC).", "one phase's search with PET-MAD, and its r²SCAN+rVV10 relaxations in our DFT code, 5 runs (94 atoms): 1,930 to 8,767 s each on 8 vCPUs (AMD EPYC).", "tighter r²SCAN+rVV10 relaxations of the phases in our DFT code, 6 runs (94 atoms): 55 to 347 s each on 8 vCPUs (AMD EPYC 9755, Intel Xeon).", "one phase's r²SCAN+rVV10 relaxations in our DFT code as a clamped film, with starts and steps from PET-MAD, 5 runs (94 atoms): 169 to 420 s each on 8 vCPUs (AMD EPYC, AMD EPYC 9755).", "r²SCAN+rVV10 single points in our DFT code, with a search for lower electronic states and Bader charges (94 atoms): 2,386 s on 8 vCPUs (AMD EPYC 9755).", "the phases, bands and saddle relaxed again in r²SCAN, in our DFT code, with steps from PET-MAD (94 atoms): 2,013 s on 8 vCPUs (AMD EPYC 9755).", "tighter r²SCAN relaxations of the phases in our DFT code (94 atoms): 321 s on 8 vCPUs (AMD EPYC 9755).", "r²SCAN single points in our DFT code, with a search for lower electronic states (94 atoms): 909 s on 8 vCPUs (AMD EPYC 9755).", "the phases, bands and saddle relaxed again in PBEsol, in our DFT code, with steps from PET-MAD (94 atoms): 1,814 s on 8 vCPUs (AMD EPYC 9755).", "tighter PBEsol relaxations of the phases in our DFT code (94 atoms): 208 s on 8 vCPUs (AMD EPYC 9755).", "PBEsol single points in our DFT code, with a search for lower electronic states (94 atoms): 250 s on 8 vCPUs (AMD EPYC 9755).", "the phases, bands and saddle relaxed again in LDA, in our DFT code, with steps from PET-MAD (94 atoms): 1,921 s on 8 vCPUs (AMD EPYC 9755).", "tighter LDA relaxations of the phases in our DFT code (94 atoms): 309 s on 8 vCPUs (AMD EPYC 9755).", "LDA single points in our DFT code, with a search for lower electronic states (94 atoms): 167 s on 8 vCPUs (AMD EPYC 9755).", "HSE06 single points in our DFT code, with a search for lower electronic states, 2 runs (94 atoms): 14 to 77 s each on one H100."]}